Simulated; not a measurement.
{"series": "surface segregation, as the cover changes (dopant: S; crystal: Si; face: (001)-2×1; strain: strained by −1.5% in its plane)", "what_changes": "the cover", "about": "These values are gathered from the members' own records, and the series may have further members that aren't given here. A pair of members is compared in the methods that have both. The methods disagree on it if two put it in opposite orders, each by more than any stated margin, and it's otherwise too close to tell if one is within that margin. Signs are counted likewise. A percentage is null where the mean size is within the margin. Agreement between methods doesn't show that they're right.", "quantities": [{"quantity": "the segregation energy from a deep layer to the lowest site in the outermost layer of the atoms that it replaces, with any cover left in place, in eV", "methods_and_checks": ["Plane-wave PAW DFT on slabs in the DFT code, with no zero-point terms. The structures were relaxed with r²SCAN+rVV10, and any other method is a single point on those. This sort of step missed our check against measurements. Against 6 measured segregation enthalpies on Si(001) and Ge(001), r²SCAN+rVV10 was off by 0.29 eV on average (53% of their mean size), and too low in 4. On the same structures the error was 0.30 eV (53%) in HSE06-D3(BJ), 0.26 eV (47%) in rev-vdW-DF2, 0.28 eV (51%) in RPBE. Of 9 differences over 0.3 eV between those cases, r²SCAN+rVV10 had the right sign in 8, and was off by 0.39 eV (72%) on average. The references are all one laboratory's, from growth that may not have reached equilibrium, and no compound was checked. RPBE has no dispersion term, so can put a state that dispersion binds, as it does a large adsorbed molecule, far too high. The methods' agreement is therefore also counted without it. "], "members": [{"member": "H", "note": "Its own record lists a doubt.", "r²SCAN+rVV10": -0.58, "HSE06-D3(BJ)": -0.88, "rev-vdW-DF2": -0.48, "RPBE": -0.46}, {"member": "none", "note": "Its own record lists a doubt. The program warned of one of its states in HSE06-D3(BJ).", "r²SCAN+rVV10": -3.18, "HSE06-D3(BJ)": -3.45, "rev-vdW-DF2": -2.91, "RPBE": -2.96}], "agreement": {"margin": 0.03, "all methods but RPBE": {"on_each_member's_sign": {"agree": 2, "disagree": 0}, "on_each_pair's_order": {"agree": 1, "disagree": 0}}, "all methods": {"on_each_member's_sign": {"agree": 2, "disagree": 0}, "on_each_pair's_order": {"agree": 1, "disagree": 0}}, "HSE06-D3(BJ) against r²SCAN+rVV10": {"on_each_member's_sign": {"agree": 2, "disagree": 0}, "on_each_pair's_order": {"agree": 1, "disagree": 0}, "mean_difference": -0.285, "mean_absolute_difference_as_percent_of_the_mean_size": 15.2, "mean_absolute_difference_in_changes_between_members_as_percent_of_their_mean_size": 1.2}, "rev-vdW-DF2 against r²SCAN+rVV10": {"on_each_member's_sign": {"agree": 2, "disagree": 0}, "on_each_pair's_order": {"agree": 1, "disagree": 0}, "mean_difference": 0.185, "mean_absolute_difference_as_percent_of_the_mean_size": 9.8, "mean_absolute_difference_in_changes_between_members_as_percent_of_their_mean_size": 6.5}, "RPBE against r²SCAN+rVV10": {"on_each_member's_sign": {"agree": 2, "disagree": 0}, "on_each_pair's_order": {"agree": 1, "disagree": 0}, "mean_difference": 0.17, "mean_absolute_difference_as_percent_of_the_mean_size": 9.0, "mean_absolute_difference_in_changes_between_members_as_percent_of_their_mean_size": 3.8}}}, {"quantity": "the segregation energy from a deep layer to the lowest site in the second outermost layer of the atoms that it replaces, with any cover left in place, in eV", "methods_and_checks": ["Plane-wave PAW DFT on slabs in the DFT code, with no zero-point terms. The structures were relaxed with r²SCAN+rVV10, and any other method is a single point on those. This sort of step missed our check against measurements. Against 6 measured segregation enthalpies on Si(001) and Ge(001), r²SCAN+rVV10 was off by 0.29 eV on average (53% of their mean size), and too low in 4. On the same structures the error was 0.30 eV (53%) in HSE06-D3(BJ), 0.26 eV (47%) in rev-vdW-DF2, 0.28 eV (51%) in RPBE. Of 9 differences over 0.3 eV between those cases, r²SCAN+rVV10 had the right sign in 8, and was off by 0.39 eV (72%) on average. The references are all one laboratory's, from growth that may not have reached equilibrium, and no compound was checked. RPBE has no dispersion term, so can put a state that dispersion binds, as it does a large adsorbed molecule, far too high. The methods' agreement is therefore also counted without it. "], "members": [{"member": "H", "note": "Its own record lists a doubt.", "r²SCAN+rVV10": -0.17, "HSE06-D3(BJ)": -0.33, "rev-vdW-DF2": -0.12, "RPBE": -0.14}, {"member": "none", "note": "Its own record lists a doubt. The program warned of one of its states in HSE06-D3(BJ).", "r²SCAN+rVV10": -1.3, "HSE06-D3(BJ)": -1.55, "rev-vdW-DF2": -1.06, "RPBE": -1.05}], "agreement": {"margin": 0.03, "all methods but RPBE": {"on_each_member's_sign": {"agree": 2, "disagree": 0}, "on_each_pair's_order": {"agree": 1, "disagree": 0}}, "all methods": {"on_each_member's_sign": {"agree": 2, "disagree": 0}, "on_each_pair's_order": {"agree": 1, "disagree": 0}}, "HSE06-D3(BJ) against r²SCAN+rVV10": {"on_each_member's_sign": {"agree": 2, "disagree": 0}, "on_each_pair's_order": {"agree": 1, "disagree": 0}, "mean_difference": -0.205, "mean_absolute_difference_as_percent_of_the_mean_size": 27.9, "mean_absolute_difference_in_changes_between_members_as_percent_of_their_mean_size": 8.0}, "rev-vdW-DF2 against r²SCAN+rVV10": {"on_each_member's_sign": {"agree": 2, "disagree": 0}, "on_each_pair's_order": {"agree": 1, "disagree": 0}, "mean_difference": 0.145, "mean_absolute_difference_as_percent_of_the_mean_size": 19.7, "mean_absolute_difference_in_changes_between_members_as_percent_of_their_mean_size": 16.8}, "RPBE against r²SCAN+rVV10": {"on_each_member's_sign": {"agree": 2, "disagree": 0}, "on_each_pair's_order": {"agree": 1, "disagree": 0}, "mean_difference": 0.14, "mean_absolute_difference_as_percent_of_the_mean_size": 19.0, "mean_absolute_difference_in_changes_between_members_as_percent_of_their_mean_size": 19.5}}}]}